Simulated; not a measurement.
{"formula": "CoP", "space_group": "Pnma", "property": "the elastic constants, and the bulk, shear and Young's moduli", "method": {"name": "small strains, starting from the crystal as relaxed in revTPSS", "program": "VASP 6.6.1", "run_in": "revTPSS", "as_run": ["VASP strained the relaxed crystal, in revTPSS."], "in_general": "The cell is strained slightly along each independent direction, its atoms are relaxed, and the elastic constants are read from the stresses, in the ground state's own method and magnetic order. The moduli are Hill's means for a dense polycrystal at 0 K. They say how a perfect crystal gives at first, and nothing of when it yields or breaks. Our DFT code, VASP or ABINIT gives the forces and stresses, and our own scripts fit the constants to them. Outside our DFT code they also relax the atoms, and they correct VASP's stress for its cutoff."}, "notes": ["VASP strained the relaxed crystal, in revTPSS."], "values": {"bulk_modulus_in_GPa": 222, "shear_modulus_in_GPa": 123, "Young's_modulus_in_GPa": 312}, "structure": {"cell": {"a": 5.005, "b": 3.228, "c": 5.452}, "sites": [["Co", "4c", 0.0028, 0.25, 0.1941], ["P", "4c", 0.1881, 0.25, 0.5826]], "relaxed_in": "revTPSS", "starting_structure": "a measured one from the Crystallography Open Database"}, "notes_on_the_results": {"notes": ["Elastic constants in GPa (atoms relaxed under strains of about 2%, x along a and y in the plane of a and b): C₁₁ = 391, C₁₂ = 161, C₁₃ = 130, C₂₂ = 330, C₂₃ = 167, C₃₃ = 363, C₄₄ = 126, C₅₅ = 156, C₆₆ = 140.", "A polycrystal, by Hill's mean: bulk modulus 222 GPa, shear modulus 123 GPa, Young's modulus 312 GPa, Poisson's ratio 0.27."]}, "run_times": {"this_calculation": ["The learned potential PET-OMat, finite-difference Hessian to precondition DFT's relaxation, 6 runs (8 atoms): 8 to 10 s each on 4 vCPUs (AMD EPYC), summing to 53 s.", "VASP, revTPSS relaxation in a fixed cell for the elastic constants, 6 runs (8 atoms, 3,822 k-points): from 25 min to 67 min (both of those: 3 steps) on 32 vCPUs, summing to 4.7 h.", "Together these used 152 vCPU-hours."]}}